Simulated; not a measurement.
{"formula": "Sr4As2Te", "space_group": "Fd-3m", "property": "surface energy and band edges", "of": {"face": "(1 1 0)", "termination": "half a plane of As, with Sr at 0.31 Å beneath it as cut"}, "method": {"name": "r²SCAN+rVV10 on a slab", "program": "dft"}, "notes": ["The cut leaves half of one plane on each side, and a face that ends in a whole plane can have very different values.", "The cut breaks 4.9 Sr–As (3.10 Å) and 3.2 Sr–Te (3.24 Å) bonds per nm², for the two new faces together.", "The slab is bare and stoichiometric. A learned potential (PET-OMat) chose its cut and starting positions, from which r²SCAN+rVV10 relaxed it.", "The values leave out spin–orbit coupling.", "The remaining notes are on the crystal's structure and ground state.", "The gap in r²SCAN+rVV10 is typically 20 to 30% too narrow, by our tests."], "caution": "Some of these results are doubtful; see the notes after them.", "values": {"surface_energy_J_per_m2": null, "ionisation_energy_eV": null, "electron_affinity_eV": null}, "structure": {"origin_choice": 2, "cell": {"a": 13.2}, "sites": [["Sr", "32e", 0.2333, 0.2333, 0.2333], ["As", "16c", 0, 0, 0], ["Te", "8b", 0.375, 0.375, 0.375]], "relaxed_in": "r²SCAN+rVV10", "starting_structure": "a calculated one from the Alexandria database", "slab": {"atoms": 42, "thickness_A": 14.0, "surface_cell": {"a": 9.33, "b": 13.2, "gamma": 90.0}}}, "ground_state": {"method": "r²SCAN+rVV10", "program": "dft", "energy_above_hull_meV_per_atom": 102, "magnetic_order": "none"}, "notes_on_the_results": {"notes": ["More than 3.5 Å below the face, neighbouring atoms move 1.0 Å against each other as the slab relaxes, so it may no longer be a piece of this crystal. So its figures are unreliable, and none is given as a value.", "The remaining notes are on the crystal's structure and ground state.", "The crystal's relaxation began in space group I4_1/amd with 14 atoms in the primitive cell, and ended within 0.03 Å of the higher symmetry of space group Fd-3m."], "on_the_method": {"known_error": "None applies, since it gives no value."}}, "run_times": {"this_property": ["The learned potential PET-OMat, first guess at the structure, which DFT may not use (14 atoms): 8 s on 4 vCPUs (AMD EPYC).", "The learned potential PET-OMat, screening and relaxations of candidate slabs, 3 runs (at most 128 atoms): from 1.9 min (1 face) to 8.4 min (7 faces) on 16 vCPUs (AMD EPYC), summing to 13 min.", "r²SCAN+rVV10 single point, 22 runs: from 17 s (14 atoms, 324 k-points) to 9.1 min (70 atoms, 30 k-points, cell with vacuum) on 16 vCPUs, summing to 54 min.", "r²SCAN+rVV10 single point, 4 runs (14 atoms): from 25 s (36 k-points) to 71 s (72 k-points) on 4 vCPUs (Intel Xeon), summing to 2.9 min.", "r²SCAN+rVV10 relaxation in a fixed cell, 6 runs (cell with vacuum): from 54 s (56 atoms, 2 k-points, 5 steps) to 18 min (84 atoms, 6 k-points, 22 steps) on 16 vCPUs (Intel Xeon), summing to 44 min.", "r²SCAN+rVV10 single point with band energies, 2 runs (84 atoms, cell with vacuum): 5.9 min (6 k-points, bands at 10 k-points) and 11 min (24 k-points, bands at 14 k-points) on 16 vCPUs (Intel Xeon).", "r²SCAN+rVV10 single point with band energies (14 atoms, 16 k-points, bands at 1 k-point): 14 s on 4 vCPUs (Intel Xeon).", "HSE06 single point with band energies (14 atoms, 16 k-points, bands at 1 k-point): 32 s on 16 vCPUs (Intel Xeon).", "HSE06 single point, 2 runs (56 atoms, cell with vacuum): 2.5 min (2 k-points) and 16 min (6 k-points) on 16 vCPUs (Intel Xeon).", "Together these used 39 vCPU-hours.", "These runs were for 7 cuts of its faces together."]}}